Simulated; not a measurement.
{"what": "The passage of one Co atom through monolayer 1T-HfSe₂ with one Se vacancy in the upper face.", "series": ["Metals through monolayer 1T-HfSe₂ with one Se vacancy in the upper face (the metal changes)", "Co through openings in monolayer 1T-HfSe₂ (the opening changes)", "Co through sheets with one chalcogen vacancy in the upper face (the sheet changes)"], "method": "Plane-wave PAW DFT in our DFT code, with a smooth cutoff about 510 eV, Gaussian smearing of 0.01 eV, a dipole correction and a search for lower electronic states at each minimum and top. Structures, and every value that names no other method, are from r²SCAN+rVV10 on Γ alone, at its own lattice constant. The values of HSE06+rVV10, rev-vdW-DF2, RPBE are single points at those structures, and not their own minima or saddles. HSE06's rVV10 has our DFT code's own fitted damping. RPBE has no dispersion. Each value under energies includes the change that r²SCAN+rVV10 gave on a Γ-centred 3×3 k-mesh. The periodic cell is neutral, with one guest, and the sheet free-standing, with no substrate, metal film or field. Energies are static, with no zero-point or thermal terms, and with collinear spin and no spin–orbit coupling.", "search": "The learned potential PET-MAD-S 1.6 proposed the structures: it dropped the atom on up to ten spots of each face (or of one, where they're alike) and put it at 16 random places in the sheet, all within 2.8 Å of the defect's middle, and relaxed 15 ways through, of which 1 had its minima relaxed in DFT. The minima and tops given here were then relaxed in r²SCAN+rVV10, with every atom free and the cell fixed, the tops by a climbing elastic band. The atom was also dropped into the widest channel in r²SCAN+rVV10 itself. The path is the lowest over all those hops, which may be joined through copies by symmetry. Hops that looked far lower than the highest weren't climbed. No path was tried on which the atom stays behind in place of one of the sheet's, so a lower route may exist.", "lab_check": "The barriers are unchecked, as we found no measured one for a metal's passage through a known opening. Against related measurements, mostly on supported sheets or bulk crystals, r²SCAN+rVV10 missed two of our marks. Taking a top under the free atom's energy plus 0.3 eV as passable, it gave 4 of 5 reported outcomes (3 of them inferred with DFT's help), but not the only one that was blocked, Au at bilayer silica. For K on graphene it gave a binding 46% (0.46 eV) stronger, and a height just over 7% lower, than those on graphite, against marks of 25% and 7%. It met our marks on 6 bond lengths in graphene's holes (1.2% off on average; 4 are EXAFS fits of N-doped carbon powders) and on adatoms' sites and magnetism (5 of 6 right, but not Co's site).", "known_errors": "The search can miss a lower path or minimum. A second one, with other random starts and twice the effort, moved 5 of 58 random cases' barriers by over 0.1 eV: one down by 0.4 eV (53%), and four up by 8 to 14%. Another learned potential led DFT to a barrier over 0.1 eV lower in 2 of 27 (by 4 to 5%), and to such a deeper minimum in 1 of 28 (by 7% of its binding). Cells about twice as large moved 10 barriers by 0.05 eV on average (1.5% of their mean, but 45% of the smallest), and their binding energies by up to 7%, though the cases that depend most on the k-mesh weren't among them. In 4 cases VASP, on the same structures, differed by up to 0.02 eV in the barrier (at most 8%) and up to 0.13 eV in the binding energy (29% of that one).", "definitions": "A minimum counts if the guest has pulled none of the sheet's atoms from its place and lies within 3.6 Å of the defect's axis, or else only where no other was found. A landing is the lowest such one that an atom dropped from that side relaxed into, which can lie within the sheet, or at which the proposed paths stopped at over 2.1 Å from the middle on that side, if the way from there has the same top. A barrier is the path's top over that landing, so it leaves out the energy to get away again afterwards. The binding energy is the free atom's and the empty sheet's, less that of the deepest minimum that counts, which needn't lie on the path. A height is over the sheet's middle plane, as that lies about the atom. The solid metal is hcp Co.", "empty_sheet": {"cell": "Hf16Se31", "unstrained_lattice_constant_A": 3.755, "faces_are_alike": false, "widest_straight_channel_radius_to_the_nuclei_A": 2.09, "cell_moment_muB": {"r²SCAN+rVV10": 0.0, "HSE06+rVV10": 0.0, "rev-vdW-DF2": 0.0, "RPBE": 0.0}, "highest_filled_and_lowest_empty_level_from_the_upper_vacuum_eV": {"r²SCAN+rVV10": [-4.99, -4.84], "HSE06+rVV10": [-5.04, -4.71]}, "about": "This is the lowest form that was found from starts near the plain cut. One whose atoms have hopped to other sites could be lower.", "largest_move_as_the_opening_relaxed_A": 0.43}, "free_atom_moment_muB": {"r²SCAN+rVV10": 3.0, "HSE06+rVV10": 3.0, "rev-vdW-DF2": 3.0, "RPBE": 3.0}, "energies": {"barrier_from_above_eV": {"r²SCAN+rVV10": 0.78, "HSE06+rVV10": 1.0, "rev-vdW-DF2": 0.43, "RPBE": 0.72}, "barrier_from_below_eV": {"r²SCAN+rVV10": 1.27, "HSE06+rVV10": 0.86, "rev-vdW-DF2": 1.54, "RPBE": 1.57}, "binding_energy_eV": {"r²SCAN+rVV10": 4.19, "HSE06+rVV10": 3.05, "rev-vdW-DF2": 4.65, "RPBE": 3.8}, "top_over_the_free_atom_eV": {"r²SCAN+rVV10": -2.92, "HSE06+rVV10": -2.18, "rev-vdW-DF2": -3.11, "RPBE": -2.23}, "deepest_minimum_over_the_solid_metal_eV": {"r²SCAN+rVV10": 0.71}, "top_over_the_solid_metal_eV": {"r²SCAN+rVV10": 1.98}, "deepest_minimum_over_an_adatom_on_the_perfect_sheet_eV": {"r²SCAN+rVV10": -0.89, "HSE06+rVV10": -0.41, "rev-vdW-DF2": -1.02, "RPBE": -0.89}, "top_over_an_adatom_on_the_perfect_sheet_eV": {"r²SCAN+rVV10": 0.38, "HSE06+rVV10": 0.46, "rev-vdW-DF2": 0.52, "RPBE": 0.68}}, "agreement": {"barrier_from_above": "The 4 functionals span 0.57 eV (73% of r²SCAN+rVV10's value), and agree on the sign.", "binding_energy": "The 4 functionals span 1.60 eV (38% of r²SCAN+rVV10's value), and agree on the sign.", "top_over_the_free_atom": "The 4 functionals span 0.93 eV (32% of r²SCAN+rVV10's value), and agree on the sign."}, "rates": {"about": "log₁₀ of the passages a second of an atom at the upper landing, by Arrhenius's law with an assumed, and not calculated, attempt frequency of 10¹³ per second. It leaves out getting away on the far side, and the atom's leaving by easier ways.", "at_100_C": {"r²SCAN+rVV10": 2.5, "HSE06+rVV10": -0.5, "rev-vdW-DF2": 7.2, "RPBE": 3.3, "spread_in_decades": 7.7}, "at_400_C": {"r²SCAN+rVV10": 7.2, "HSE06+rVV10": 5.5, "rev-vdW-DF2": 9.8, "RPBE": 7.6, "spread_in_decades": 4.3}}, "landing_from_above": {"height_A": 1.76, "nearest_neighbours_A": {"Se": [2.54, 2.54], "Hf": [2.68, 2.68]}, "guest_hirshfeld_moment_muB": 2.0, "guest_bader_charge_e": -0.14, "largest_move_of_a_sheet_atom_A": 0.37, "cell_moment_muB": {"r²SCAN+rVV10": 1.0, "HSE06+rVV10": 1.0, "rev-vdW-DF2": 1.0, "RPBE": 1.0}, "about_the_moments": "On the finer k-mesh r²SCAN+rVV10 gives the cell 2.76 μB, so these moments, and the splitting of any levels, come partly from the coarser one.", "highest_filled_and_lowest_empty_level_from_the_upper_vacuum_eV": {"r²SCAN+rVV10": [-4.89, -4.79], "HSE06+rVV10": [-4.94, -4.67]}}, "landing_from_below": {"height_A": -1.13, "nearest_neighbours_A": {"Se": [2.31, 2.31, 2.31], "Hf": [2.57, 2.58, 2.58]}, "guest_hirshfeld_moment_muB": 0.72, "guest_bader_charge_e": -0.32, "largest_move_of_a_sheet_atom_A": 0.25, "cell_moment_muB": {"r²SCAN+rVV10": 1.0, "HSE06+rVV10": 1.0, "rev-vdW-DF2": 1.0, "RPBE": 1.0}, "about_the_moments": "On the finer k-mesh r²SCAN+rVV10 gives the cell 0.56 μB, so these moments, and the splitting of any levels, come partly from the coarser one.", "highest_filled_and_lowest_empty_level_from_the_upper_vacuum_eV": {"r²SCAN+rVV10": [-5.12, -4.96], "HSE06+rVV10": [-5.17, -4.83]}}, "top_of_the_path": {"height_A": 0.32, "nearest_neighbours_A": {"Hf": [2.42, 2.6, 2.6], "Se": [2.62, 2.62]}, "guest_hirshfeld_moment_muB": 1.79, "guest_bader_charge_e": -0.29, "largest_move_of_a_sheet_atom_A": 0.2, "cell_moment_muB": {"r²SCAN+rVV10": 1.0, "HSE06+rVV10": 1.0, "rev-vdW-DF2": 1.0, "RPBE": 1.0}, "about_the_moments": "On the finer k-mesh r²SCAN+rVV10 gives the cell 1.22 μB, so these moments, and the splitting of any levels, come partly from the coarser one.", "highest_filled_and_lowest_empty_level_from_the_upper_vacuum_eV": {"r²SCAN+rVV10": [-5.11, -4.96], "HSE06+rVV10": [-5.17, -4.85]}, "energy_of_bending_the_sheet_alone_eV": 0.24}, "path": {"about": "From above to below, in r²SCAN+rVV10, without the finer mesh. Energies count from the landing from above, and the images' include the smearing's entropy.", "steps": [{"minimum_eV": 0.0, "height_A": 1.76, "nearest_neighbours_A": {"Se": [2.54, 2.54], "Hf": [2.68, 2.68]}}, {"hop": "climbed", "top_eV": 0.18, "images_height_A": [1.76, 1.68, 1.6, 1.52, 1.24, 1.02, 0.98, 0.93], "images_eV": [0.0, 0.04, 0.07, 0.11, 0.18, 0.17, 0.06, -0.03], "images_cell_moment_muB": [1.0, 1.0, 1.0, 1.0, 1.0, 1.0, 1.0, 1.0]}, {"minimum_eV": -0.03, "height_A": 0.93, "nearest_neighbours_A": {"Se": [2.35, 2.35, 2.44], "Hf": [2.56, 2.56, 2.57]}}, {"hop": "climbed", "top_eV": 0.73, "images_height_A": [0.93, 1.02, 1.35, 1.48, 0.32, -0.47, -1.13], "images_eV": [-0.03, 0.17, 0.17, 0.16, 0.73, 0.19, -0.47], "images_cell_moment_muB": [1.0, 1.0, 1.0, 1.0, 1.0, 1.0, 1.0]}, {"minimum_eV": -0.47, "height_A": -1.13, "nearest_neighbours_A": {"Se": [2.31, 2.31, 2.31], "Hf": [2.57, 2.58, 2.58]}}], "crosses_this_far_from_the_axis_A": 0.2}, "structures": {"about": "Cartesian positions in Å, from r²SCAN+rVV10, of the guest and of 24 of the sheet's atoms about its way.", "cell": [[15.019, 0.0, 0.0], [-7.51, 13.007, 0.0], [0.0, 0.0, 17.0]], "empty": ["Hf -2.17 1.26 -0.26", "Se -1.81 -1.05 -1.49", "Hf -3.79 4.41 0.06", "Se -1.87 3.17 1.50", "Se -3.93 2.27 -1.70", "Hf 0.00 -2.51 -0.26", "Se 1.81 -3.20 1.50", "Se 0.00 -4.53 -1.70", "Hf 2.18 1.26 -0.26", "Se 3.68 0.04 1.50", "Se 1.81 -1.05 -1.49", "Hf 0.00 4.35 0.00", "Se 1.87 3.17 1.50", "Se 0.00 2.10 -1.49", "Se -1.89 5.42 -1.53", "Hf 3.77 -2.18 0.00", "Se 3.93 2.27 -1.70", "Se 1.89 5.42 -1.53", "Hf -5.71 1.07 0.06", "Se -3.68 0.04 1.50", "Se -5.64 -1.08 -1.53", "Hf -3.77 -2.18 0.00", "Se -1.81 -3.20 1.50", "Se -3.75 -4.35 -1.53"], "landing_from_above": ["Co -1.15 -0.67 1.54", "Hf -1.90 1.10 -0.34", "Se -1.96 -1.13 -1.82", "Hf -3.76 4.34 0.05", "Se -1.83 3.09 1.45", "Se -3.89 2.21 -1.63", "Hf 0.00 -2.20 -0.34", "Se 1.76 -3.13 1.45", "Se -0.02 -4.47 -1.63", "Hf 1.96 1.13 -0.13", "Se 3.64 -0.01 1.56", "Se 1.92 -1.04 -1.65", "Hf 0.00 4.35 -0.01", "Se 1.82 3.15 1.56", "Se 0.06 2.18 -1.65", "Se -1.90 5.41 -1.54", "Hf 3.77 -2.18 -0.01", "Se 3.82 2.20 -1.51", "Se 1.92 5.40 -1.50", "Hf -5.63 1.09 0.04", "Se -3.60 -0.01 1.51", "Se -5.68 -1.06 -1.55", "Hf -3.74 -2.16 -0.10", "Se -1.81 -3.12 1.51", "Se -3.76 -4.39 -1.55"], "landing_from_below": ["Co 0.00 0.00 -1.24", "Hf -2.04 1.18 -0.19", "Se -1.97 -1.13 -1.67", "Hf -3.76 4.38 0.04", "Se -1.86 3.17 1.53", "Se -3.85 2.22 -1.65", "Hf 0.00 -2.35 -0.20", "Se 1.81 -3.20 1.53", "Se 0.00 -4.45 -1.65", "Hf 2.04 1.18 -0.19", "Se 3.67 0.03 1.53", "Se 1.97 -1.13 -1.67", "Hf 0.00 4.32 0.01", "Se 1.86 3.17 1.53", "Se 0.00 2.27 -1.67", "Se -1.89 5.43 -1.52", "Hf 3.74 -2.16 0.01", "Se 3.85 2.22 -1.65", "Se 1.89 5.44 -1.52", "Hf -5.67 1.07 0.04", "Se -3.67 0.03 1.53", "Se -5.65 -1.08 -1.52", "Hf -3.74 -2.16 0.01", "Se -1.81 -3.20 1.53", "Se -3.76 -4.35 -1.52"], "top_of_the_path": ["Co -0.16 0.09 0.28", "Hf -2.22 1.28 -0.07", "Se -1.80 -1.00 -1.45", "Hf -3.80 4.41 0.05", "Se -1.91 3.27 1.58", "Se -3.97 2.29 -1.64", "Hf 0.06 -2.46 -0.22", "Se 1.87 -3.22 1.50", "Se 0.00 -4.53 -1.68", "Hf 2.15 1.18 -0.22", "Se 3.72 -0.01 1.50", "Se 1.91 -1.10 -1.60", "Hf 0.00 4.34 0.03", "Se 1.88 3.15 1.52", "Se -0.04 2.06 -1.45", "Se -1.88 5.39 -1.53", "Hf 3.78 -2.18 -0.06", "Se 3.92 2.27 -1.68", "Se 1.87 5.40 -1.53", "Hf -5.72 1.09 0.05", "Se -3.79 0.01 1.58", "Se -5.61 -1.07 -1.53", "Hf -3.76 -2.17 0.04", "Se -1.79 -3.20 1.52", "Se -3.74 -4.32 -1.53"]}, "run_times": ["relaxation with r²SCAN+rVV10 in our DFT code (3 atoms): 8 s on 8 vCPUs (AMD EPYC).", "starting structures, relaxed by the learned potential PET-MAD-S 1.6 (47 atoms): 27 s on 4 vCPUs (AMD EPYC).", "r²SCAN+rVV10 relaxations in our DFT code, with searches for lower electronic states, 24 runs (47 to 48 atoms): 92 to 1,612 s each on 16 vCPUs (AMD EPYC).", "a search for resting places and paths, by the learned potential PET-MAD-S 1.6 (48 atoms): 622 s on 8 vCPUs (AMD EPYC).", "r²SCAN+rVV10 climbing elastic band in our DFT code, with a search for lower electronic states at its top, 2 runs (48 atoms): 2,184 to 2,412 s each on 16 vCPUs (AMD EPYC).", "single points in our DFT code, with searches for lower electronic states, by r²SCAN+rVV10, rev-vdW-DF2, RPBE, 5 runs (1 to 48 atoms): 174 to 1,094 s each on 16 vCPUs (AMD EPYC).", "HSE06+rVV10 single point in our DFT code, started from r²SCAN+rVV10's, with searches for lower electronic states, 4 runs (1 to 48 atoms): 33 to 48 s each on one H200.", "single points in our DFT code, with searches for lower electronic states, by r²SCAN+rVV10 (47 atoms): 307 s on 16 vCPUs (AMD EPYC).", "HSE06+rVV10 single point in our DFT code, started from r²SCAN+rVV10's, with searches for lower electronic states (47 atoms): 1,496 s on 16 vCPUs (AMD EPYC).", "r²SCAN+rVV10 relaxation of the solid metal in our DFT code (2 atoms): 12 s on 8 vCPUs (AMD EPYC)."]}